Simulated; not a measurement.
{"formula": "La2NiRhO6", "space_group": "P2_1/c", "property": "effective masses", "method": {"name": "r²SCAN+U without spin–orbit coupling or phonons, as the bare bands' conductivity masses, averaged over each edge's carriers at 300 K", "program": "The DFT code and BoltzTraP2 26.3.1"}, "notes": ["A carrier's mass is the harmonic mean over directions.", "The distance to the next band is the least at one k-point, among the states within 0.1 eV of the edge.", "The moments are held in their order, which a real crystal may have lost at 300 K. Another order, even of nearly the same energy, can halve or double a heavy mass.", "Values are capped at 50 mₑ. A heavier mass is only rough, and the interpolation's noise can make it far too light.", "These masses can depend strongly on the U, and with the same U two codes differed by a quarter in one of our tests. Real carriers in such a crystal may hop as small polarons, which are left out.", "The remaining notes are on the crystal's structure and ground state.", "r²SCAN+U can choose the wrong magnetic order, or give one to a crystal that really has none."], "caution": "Some of these results are doubtful; see the notes after them.", "structure": {"cell": {"a": 5.567, "b": 5.636, "c": 9.562, "beta": 125.03}, "sites": [["La", "4e", 0.2377, 0.0455, 0.7484], ["Ni", "2a", 0, 0, 0], ["Rh", "2d", 0.5, 0, 0.5], ["O", "4e", 0.1604, 0.2076, 0.4531], ["O", "4e", 0.2576, 0.7134, 0.4587], ["O", "4e", 0.3353, 0.0164, 0.2533]], "relaxed_in": "r²SCAN+U (U = 2.4 eV on Ni)", "starting_structure": "a calculated one from the Materials Project"}, "values": {"electron_mass_mₑ": 14, "electron_masses_by_direction_mₑ": {"along b": 8.1, "at 2° from c": 14, "at 2° from the normal to the bc plane": "over 50"}, "electron_density_of_states_mass_mₑ": 14, "effective_density_of_conduction_states_at_300_K_per_cm3": 1.3e+21, "distance_to_the_next_conduction_band_of_its_spin_eV": 0.0, "hole_mass_mₑ": 19, "hole_masses_by_direction_mₑ": {"at 11° from the normal to the bc plane": 12, "along b": 21, "at 11° from c": 36}, "hole_density_of_states_mass_mₑ": 12, "effective_density_of_valence_states_at_300_K_per_cm3": 1.1e+21, "distance_to_the_next_valence_band_of_its_spin_eV": 0.0}, "ground_state": {"method": "r²SCAN+U", "program": "dft", "energy_above_hull_meV_per_atom": 0, "magnetic_order": "antiferromagnetic"}, "notes_on_the_results": {"notes": ["Electrons: 8.11 mₑ along b, 14.2 at 2° from c and 73 at 2° from the normal to the bc plane, with a harmonic mean of 14.5. Their density-of-states mass, with all bands and valleys, is 14.0 mₑ. At the edge's own wavevector, the next band of its spin lies 0.04 eV higher. Among the states within 0.1 eV of the edge, that vertical distance falls to zero.", "The gap of these bands, 0.29 eV, is well under HSE06's, 1.64, but HSE06 can overstate the gaps of such compounds, so either may be the nearer.", "The real crystal may be a metal, without these band edges.", "The magnetic cell is twice as large as the crystal's primitive cell. That folds the bands, so the next band can be the same one, brought from another wavevector.", "A check of the slopes at some points suggests that the interpolation makes the holes about 9% too heavy.", "The remaining notes are on the crystal's structure and ground state.", "In its magnetic order, a distortion shifts atoms by up to 0.02 Å, which is averaged out in the structure that is given.", "The crystal has moments on Rh, which has no U, and in our tests on such compounds so narrow a gap in r²SCAN+U was typically a seventh of HSE06's.", "The ground state leaves out spin–orbit coupling, which is strong on Rh, and can change or remove the moments, and with them the order and any gap."], "on_the_method": {"known_error": "We have no test on magnets or on bands as narrow as its electrons' and holes', whose masses depend strongly on the functional and the U, and whose real carriers often hop as small polarons."}}, "run_times": {"this_property": ["r²SCAN+U single point with band energies, 7 runs (40 atoms, 80 k-points, spin-polarised): from 70 s (bands at 1 k-point) to 5.2 min (bands at 160 k-points) on 16 vCPUs (AMD EPYC), summing to 26 min.", "BoltzTraP2, band interpolation and Boltzmann transport (40 atoms, 20 bands, 191 irreducible k-points): 6 s on 4 vCPUs (AMD EPYC).", "Together these used 6.9 vCPU-hours."]}}